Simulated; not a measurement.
{"formula": "SrSc2Pt3", "space_group": "P4/mmm", "property": "plasma frequency and Fermi velocity", "method": {"name": "r²SCAN", "program": "The DFT code and BoltzTraP2 26.3.1", "known_error": "In our tests on 28 metals, its plasma frequencies missed the measured ones by 13% in the median and were mostly too high, most of all in the magnets Fe and FeSn, at 1.7 and 2.6 times the measured."}, "notes": ["BoltzTraP2 interpolated the bands from 180 irreducible k-points. The sums over the Fermi surface are at 300 K, without spin–orbit coupling. The plasma frequency is Drude's, unscreened. All electrons are taken to have one mean free path λ, which isn't calculated. Correlations that make electrons heavier are left out."], "structure": {"cell": {"a": 3.356, "c": 10.563}, "sites": [["Sr", "1a", 0, 0, 0], ["Sc", "2g", 0, 0, 0.3448], ["Pt", "1d", 0.5, 0.5, 0.5], ["Pt", "2h", 0.5, 0.5, 0.213]], "relaxed_in": "r²SCAN", "starting_structure": "a calculated one from the Alexandria database"}, "values": {"plasma_frequency_eV": 5.78, "rms_fermi_velocity_1e5_m_per_s": 6.94, "resistivity_times_mean_free_path_1e-16_ohm_m2": 10.8, "lowest_plasma_frequency_eV": 4.67, "highest_plasma_frequency_eV": 6.26, "resistivity_times_mean_free_path_along_best_axis_1e-16_ohm_m2": 9.74, "resistivity_times_mean_free_path_along_worst_axis_1e-16_ohm_m2": 13.7}, "ground_state": {"method": "r²SCAN", "program": "dft", "energy_above_hull_meV_per_atom": 26, "magnetic_order": "none"}, "notes_on_the_results": {"notes": ["The plasma frequency is 6.26 eV in the ab plane and 4.67 along c, with a root mean square of 5.78. On their own k-mesh, these sums have 0.53 states per eV and atom at the Fermi level.", "The resistivity times λ is 9.74 × 10⁻¹⁶ Ω m² in the ab plane and 13.7 along c, with a harmonic mean of 10.8."]}, "run_times": {"this_property": ["r²SCAN single point with band energies, 2 runs (6 atoms, 392 k-points): 16 s (bands at 72 k-points) and 19 s (bands at 180 k-points) on 4 vCPUs (AMD EPYC).", "r²SCAN single point with band energies (6 atoms, 392 k-points, bands at 320 k-points): 9 s on 16 vCPUs (AMD EPYC).", "BoltzTraP2, band interpolation and Boltzmann transport, 2 runs (6 atoms, 5 bands): 13 s (72 irreducible k-points) and 14 s (180 irreducible k-points) on 4 vCPUs (AMD EPYC).", "Together these used 6.5 vCPU-minutes."]}}